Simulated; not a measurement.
{"film": "HfSi", "face": "HfSi(210)", "precursor": "HfCpCl3", "co_reactants": ["SiCl4", "H2"], "abbreviations": {"CpH": "cyclopentadiene, C5H6", "Cp": "cyclopentadienyl, C5H5"}, "about": "A calculated cycle of thermal atomic layer deposition (ALD), in growth on one face of the film itself, so it says nothing of nucleation on another material. Its values are calculated, and use a measurement only where they say so. The precursor and the process may never have been tried, and volatility wasn't calculated. * marks an adsorbed species, (g) a gas and (s) a solid. Formulas show which atoms are joined, and no multiple bonds.", "caveat": "In rev-vdW-DF2's tests of this slab with Cl, CO and an adatom, a finer k-mesh than the energies' moved an energy of adsorption by up to 0.004 eV (0.2%), a wider cell (where the site was the same) by 0.009 eV (0.5%), and more held layers by 0.07 eV (4.1%), where the percentages are of those energies' mean size.", "series": ["Thermal ALD on HfSi(210) with SiCl4 and then H2, in which the metal's precursor changes", "Thermal ALD on HfSi(210) from HfCpCl3, in which the co-reactant changes", "Thermal ALD from HfCpCl3 and SiCl4 and then H2, in which the film or its face changes"], "conditions": "HfCpCl3 at 10 Pa for 2 s, then SiCl4 at 100 Pa for 10 s, then H2 at 100 Pa for 10 s, each followed by 5 s in vacuum.", "method": {"slab": "The slab was cut from the crystal at rev-vdW-DF2's lattice (a = 6.878, b = 3.778, c = 5.234 Å), and is 6.0 Å thick, with its lowest 42% of atoms held and Si outermost. In rev-vdW-DF2 it had the lowest surface energy of 39 endings of 9 low-index faces that aren't polar, each in its smallest cell, at chemical potentials midway between those of the film's equilibria with its two neighbouring solids.", "dft": "Plane-wave PAW DFT in our DFT code. Each adsorbed fragment and each step was calculated alone on a slab about 11 to 14 Å wide. Learned potentials proposed poses and paths, and rev-vdW-DF2 gave the structures and the adsorbates' harmonic vibrations. r²SCAN+rVV10, optB88-vdW and RPBE are single points on those. optB88-vdW is close kin to rev-vdW-DF2, so their agreement shows little. RPBE has no dispersion, and can leave a molecule unbound on those structures, which acts as a false barrier to its landing, so its kinetics means little for bulky precursors.", "network": "The steps were listed by rule: the loss of each ligand, the scissions of small fragments, chosen transfers of H and of ligands, and the ways to volatile products. A step outside that list may be faster. A metal complex or silane that any of our cycles doses is taken only in the pose in which it lands, even where a step makes it on the face. Some have a form that is lower by 0.2 to about 2 eV, so such a step can be far too slow. A larger ligand breaks down only by the one or two routes that a rough search with the learned potential PET-MAD found easiest, and takes H in one order. That choice matters: for one Ru precursor, adding other cycles' carbon fragments cut the growth 7 to 600 times, and the precursor's own deposition thousands of times.", "rates": "Harmonic transition-state theory, on the adsorbates' own modes less a saddle's lowest, with those under 50 cm⁻¹ raised to that, and ideal gases with their full entropy. There's no tunnelling, and equivalent paths count once. Diffusion and a molecule's landing in its adsorbed state are assumed to have no barrier. An atom joins or leaves a solid, with no barrier, as a bare adatom. On a flat face a lone one usually lies well above the solid, so the last ligand may leave more easily at a real step or island. A metal atom can also do so with one of the face's O, as at a kink, and in a further run with one halogen. Either can give etching, which may or may not be real. Where DFT's layers of a compound film's own elements, or of Al or Zn, gather into islands, atoms also pass straight between those and the solids, which can speed etching as well as growth, though a step's values are a lone adatom's. Other atoms first have to leave theirs.", "simulation": "Our own mean-field rate equations, with 15 sites a nm² and nothing fitted to measurements, ran from the clean face for up to 100 cycles. Residues can go on building up for thousands, so even a growth that isn't marked as still changing may later fall, or stop. By-products never return, one with a metal, Si or B but no C or H leaves no faster than its vapour pressure in that functional allows (where it isn't also a reactant, and the calculated solids and 100 Pa of O2 can make it up; RPBE's is often many powers of ten above the others', and can give false etching), and the face keeps its structure. In a cycle, residues stay on top and block the face, and a solid that their chemical potentials favour is only noted. The precursor was also run by itself, on the steps that all its cycles on this face share, and once more with its metal's carbides, nitrides, oxides and phosphides free to grow and one atomic layer of the film within reach. Any carbon of its own can also become graphite, with no barrier, in a third such run, and in no other. In those three its own O, and its N except on a nitride, are crowded as its other fragments are. No other solid has a surface of its own, so the model can miss the growth of an oxide that ends a real window. The cycles ended sooner only where they repeated exactly, or were very slow to integrate. Any others are marked as still changing if their deposit varied by over 5% plus 0.005 atoms a nm² in the last 30, unless they swing. A swing's mean can depend on the time steps. The metal and each calculated compound of the film's two elements can grow, with no barrier to nucleation or to mixing, though a bare metal atom reaches a compound only through its pure solid, and one atomic layer of the earlier film can react in each cycle, or in the whole of a reactant's run by itself. Many windows rest on that depth. Si or B that nothing takes up stays adsorbed, so its dose limits itself by assumption. Bare foreign adatoms that are under 1e-20 a site name no solid, unless the face also holds islands of them, or bare carbon chains.", "crowding": "A fragment's binding weakens as in DFT's layers of it, or of one with the same two or more atoms other than H, and steeply beyond the densest, which a small cell can make too sharp for a large ligand. Any other, and NH3, is raised by the layer's spreading pressure times its van der Waals footprint, and if it's volatile by at most its binding. Any attraction in DFT's layers is left out, unless single atoms gather into islands. A gas with a calculated vapour pressure counts as volatile above 1e-4 Pa, a sharp switch that can itself start or stop the growth. Only this cycle's own layers lend their curves, so another cycle on this face may crowd the same fragment differently. A molecule that may lie on top of the layer takes almost no room, so one that evaporates slowly can pile up past a layer. A metal complex's saddle is raised as its reactants are, and any other by the mean of its two sides. There are no hydrogen bonds between unlike species, so NH3 and H2O are hindered too much. In 5678 of our rev-vdW-DF2 calculations of a fragment or a saddle in a layer of another, made after this rule was chosen, the mean rise was 0.52 eV, and 0.80 eV by this rule, whose mean error was 0.50 eV (77% of the rises' mean size). 40% of those layers were of O, CO, Cl or F, and 75% on pure metals. A full layer can jam, since a step's products need their whole size in it, which can give a false lack of growth. Growth can be very sensitive to those sizes: making one residue 7% smaller cut one cycle's a hundredfold, and giving fragments that differ only in H their own sizes, in place of one, moved some onsets by over 200 K, in several functionals alike. The model also assumes that H crowds only H, that bare metal atoms crowd only each other, that a co-reactant's own O, N, halogen, Si, B, Al or Zn species crowd only each other (but for O beside a halide or oxide precursor), and that all the rest crowd each other. In DFT's layers those groups do crowd each other. The assumption stands in for a real layer's defects and for reactions on top of it, so the groups' amounts can add up to more than a real face holds. One further run has a single group. Where a layer was calculated in two cells, and its lone fragment binds more strongly in the wider one than in the narrower, that gain is left out, as is any smaller repulsion."}, "checks_against_measurements": ["This model missed our pass mark against published processes (70% of each outcome right, and temperatures within 50 K, better than guessing their median and 75% in order). So did an earlier version, whose cases guided its changes. It ran at its own doses, on flat faces, and is fitted to no case, but wasn't built blind to any. Growth counted, self-limited or not, at any temperature that the paper tried, unless one foreign solid stayed favoured. The figures are rev-vdW-DF2's. Its new cases are too few for a pass. Of 6 processes that grew the metal, it grew it in 3, but all of those are just old cases with one more dose. In 6 that grew an oxide or a nitride, it grew no metal, but nothing else either. For 7 precursors, its temperatures of decomposition were a mean 219 K from the published ones (42% of the absolute temperature; +162 K with its sign), or 120 K (23%; +40 K) if their carbon can become graphite, against 85 K for guessing their median. Many of the published ones are only upper bounds, and one is disputed. On the old cases, which are no test of the changes, it grew the metal in 19 of the 24 that did (RPBE in 4, and rev-vdW-DF2 in 2 if every adsorbate crowds every other), and wrongly in 3 of the 11 that didn't. It was off by 78 K (16%; +58 K) in 18 lowest reported temperatures of growth, against 47 K for guessing, and by 267 K (50%; +255 K) in 8 of decomposition, or 126 K (24%; +37 K) with graphite, against 86 K. Temperatures outside 50 to 650 °C count as those ends, and without graphite 9 of the 15 precursors didn't decompose below 650 °C. Most of the processes that grew the metal burn the ligands of Ru, Rh or Ir, and none confirms the model's growth from a chloride, or of a silicide or an aluminide.", "The model also missed our pass mark on published processes for Co, Cu, Ni, Pt, W and four nitrides, with no silicide or aluminide among them. They were listed beforehand, but the model was then changed after runs on closely related cycles, and a few weren't calculated. In rev-vdW-DF2 it grew the metal in 13 of 15 that did (7 if every adsorbate crowds every other, and 4 in RPBE), though two of those were only a Cu precursor's own decomposition. The count stayed at 13 until more of nitrogen's steps were added, which made it 14, but that came after these results had been seen, so the gain is no test. It grew the metal in just 2 of 12 more that had been set aside as poorer tests. It grew a conducting nitride in 2 of 10 that did, and only from 450 °C. Of 28 that gave an oxide, another nitride or nothing, it wrongly grew the conductor in 11 (4 with that crowding), and nothing in 14. With O₂ or O₃ as the only co-reactant, all 12 processes of Co, Cu, Ni and W really gave oxides, but it gave the metal in 7. It was off by a mean 122 K (23% of the absolute temperature; +89 K with its sign) in 11 lowest reported temperatures of growth, most of all on the nitrides, against 79 K for guessing their median. In 11 temperatures of decomposition, many only bounds and none on Cu or Ni, it was off by 264 K (51%; +264 K), or 135 K (26%; +84 K) with graphite, against 66 K. Those figures count as 650 °C the 2 that didn't grow below that, and the 7 that didn't decompose (1 with graphite).", "Against the tabulated enthalpies of 26 whole reactions of 12 precursors (halides, carbonyls and RuO₄), for each molecule of precursor, the mean absolute error was 1.57 eV (47% of the mean size) in rev-vdW-DF2, 1.59 (47%) in r²SCAN+rVV10, 1.94 (57%) in optB88-vdW and 1.76 (52%) in RPBE. Every one was too far uphill in every method, so the methods' spread doesn't show this error. VASP repeated three of them in all but RPBE, and was a further 0.05 to 0.36 eV uphill (2% to 13% of the error). In rev-vdW-DF2, 93 differences between them of over 0.3 eV (5.1 on average) were 15% off, and 95% had the right sign. So rev-vdW-DF2 missed our pass mark (0.5 eV and 15%). For 3 that burn two precursors' ligands, the mean absolute error was 5.53 eV (8.9% of the mean size) in rev-vdW-DF2, 4.46 (7.1%) in r²SCAN+rVV10, 5.67 (9.1%) in optB88-vdW and 4.88 (7.8%) in RPBE. So rev-vdW-DF2 missed our pass mark (the same).", "Against 15 barriers of small molecules on Ru, Rh, Ir and NiAl, derived from measurements (three are those of functionals that match molecular beams, one of them RPBE), the mean absolute error was 0.41 eV (46% of the mean size) in rev-vdW-DF2, 0.50 (55%) in r²SCAN+rVV10, 0.35 (39%) in optB88-vdW and 0.16 (18%) in RPBE. On average rev-vdW-DF2 put the 7 from the gas 0.56 eV (77%) too low, the 5 splittings on the surface 0.29 eV (31%) too low and the 3 recombinations 0.28 eV (22%) too high. In rev-vdW-DF2, 29 differences between them of over 0.2 eV (0.87 on average) were 58% off, and 86% had the right sign. So rev-vdW-DF2 missed our pass mark (0.2 eV and 25%, with differences under 50% off and 85% right in sign). RPBE met it. Trends between faces are barely tested. No measured case had a halogen, a precursor or a large ligand, or was on Mo or a silicide.", "Against 9 binding energies of H, O and small molecules on Ru, Rh and Ir, derived from measurements, the mean absolute error was 0.33 eV (29% of the mean size) in rev-vdW-DF2, 0.49 (43%) in r²SCAN+rVV10, 0.33 (29%) in optB88-vdW and 0.29 (25%) in RPBE. In rev-vdW-DF2, all of them were too strong. RPBE's error is mostly that of NH₃ and two alkanes, which it binds too weakly or not at all. In rev-vdW-DF2, 7 differences between them of over 0.2 eV (0.61 on average) were 25% off, and 100% had the right sign. So rev-vdW-DF2 missed our pass mark (0.2 eV and 25%, with differences under 50% off and 85% right in sign). Trends between faces are barely tested. No measured case had a halogen, a precursor or a large ligand, or was on Mo or a compound."], "this_network": {"fragments": 77, "steps": {"with a saddle": 104, "with no saddle on their lowest proposed path": 2, "with an estimated top": 2, "dropped, since a fragment of theirs falls apart by itself": 2, "left out for want of a value": 1}, "layers": 14, "left_out": ["SiCl* + H* → HCl* + Si*"]}, "how_steps_are_given": "Each functional's list is the reaction energy and the barrier (electronic, in eV), and log10 of the rate constant per second at 200, 300 and 400 °C. All are for the bare face, and count from reactants that lie apart, so crowding changes them. A rate is the constant times each reactant's coverage, and a landing's is for one site at its dose's pressure. The bonds and the prefactor are rev-vdW-DF2's, and the prefactor goes with the electronic barrier at 300 °C. The lists of fastest steps rank only scissions, chosen transfers and desorption, and not additions or most other reverse steps, which may be faster.", "cycle": {"simulation": "rev-vdW-DF2's at 575 °C", "outcome": "self-limited growth, off the film's composition", "its last cycle's balance for each Hf atom, to two figures, without traces but with side reactions, which an endless supply of gas can make huge": "8.6 HfCpCl3(g) + 2.3 SiCl4(g) + 7.3 H2(g) → 0.48 Hf2Si(s) + 7.6 HfCl4(g) + 1.8 SiCl2(g) + 2.4 C2H4(g) + 17 C2H2(g) + 0.12 Cl2(g) + 0.047 CH3(g) + 3 CH4(g) + 0.72 HCl(g) + 0.12 Cl(g)", "route": "One closed route along that cycle's net flows, for one unit of Hf2Si. Others run beside it, so its net reaction needn't be the balance. On balance this route takes up no H2.", "net": {"reaction": "12 HfCpCl3(g) + SiCl4(g) → Hf2Si(s) + 10 HfCl4(g) + 30 C2H2(g)", "electronic energy, and free energy at 200, 300 and 400 °C with each gas at 1 bar, in eV": {"rev-vdW-DF2": [75.12, 50.62, 46.13, 41.62], "r²SCAN+rVV10": [79.86, 55.35, 50.87, 46.36], "optB88-vdW": [73.46, 48.95, 44.47, 39.96], "RPBE": [66.11, 41.61, 37.12, 32.62]}, "agreement": "The functionals agree on the sign at 300 °C, where they differ by up to 13.75 eV, or 31% of its mean size."}, "doses": [{"dose": "HfCpCl3", "sum": "40/3 HfCpCl3(g) → 10 HfCl4(g) + 10/3 Hf(cyclo[CCHCHCHCH])* + 15 C2H2(g) + 35/3 H2(g) + 10 C2*", "steps": [{"step": "HfCpCl3(g) → HfCpCl3*", "times": "40/3", "rev-vdW-DF2": [-2.38, 0.0, 3.6, 3.6, 3.6], "r²SCAN+rVV10": [-2.48, 0.0, 3.6, 3.6, 3.6], "optB88-vdW": [-2.4, 0.0, 3.6, 3.6, 3.6], "RPBE": [-0.47, 0.0, 1.7, 1.1, 0.7]}, {"step": "HfCpCl3* → HfCpCl2* + Cl*", "times": "10/3", "rev-vdW-DF2": [-0.31, 0.38, 8.9, 9.5, 10.0], "r²SCAN+rVV10": [-0.36, 0.45, 8.1, 8.9, 9.5], "optB88-vdW": [-0.34, 0.41, 8.5, 9.2, 9.7], "RPBE": [-0.62, 0.53, 7.2, 8.2, 8.8], "bonds_at_the_saddle": "Hf–Cl 3.20 Å", "log10_prefactor": 12.8}, {"step": "HfCpCl3* → Hf(cyclo[CCHCHCHCH])Cl3* + H*", "times": "10", "rev-vdW-DF2": [0.04, 0.96, 4.8, 6.3, 7.3], "r²SCAN+rVV10": [0.12, 0.91, 5.2, 6.6, 7.6], "optB88-vdW": [0.15, 0.95, 4.8, 6.3, 7.3], "RPBE": [0.54, 0.89, 5.5, 6.8, 7.8], "bonds_at_the_saddle": "C–H 1.59 Å", "log10_prefactor": 14.7}, {"step": "Hf(cyclo[CCHCHCHCH])Cl3* → HfCl3* + cyclo[CCHCHCHCH]*", "times": "10", "rev-vdW-DF2": [-0.07, 0.32, 9.3, 9.9, 10.3], "r²SCAN+rVV10": [-0.15, 0.34, 9.1, 9.7, 10.2], "optB88-vdW": [-0.08, 0.28, 9.7, 10.2, 10.6], "RPBE": [-0.49, 0.08, 11.8, 12.0, 12.1], "bonds_at_the_saddle": "Hf–C 3.92 Å", "log10_prefactor": 12.7}, {"step": "HfCpCl2* → HfCpCl* + Cl*", "times": "10/3", "rev-vdW-DF2": [0.42, 0.61, 6.3, 7.4, 8.2], "r²SCAN+rVV10": [0.49, 0.71, 5.2, 6.5, 7.4], "optB88-vdW": [0.45, 0.66, 5.8, 7.0, 7.8], "RPBE": [0.38, 0.76, 4.7, 6.0, 7.0], "bonds_at_the_saddle": "Hf–Cl 3.57 Å", "log10_prefactor": 12.7}, {"step": "HfCpCl* → Hf(Cp)* + Cl*", "times": "10/3", "rev-vdW-DF2": [0.94, 1.25, 0.0, 2.3, 4.0], "r²SCAN+rVV10": [1.08, 1.39, -1.5, 1.1, 2.9], "optB88-vdW": [0.91, 1.23, 0.3, 2.5, 4.2], "RPBE": [0.8, 1.1, 1.5, 3.6, 5.1], "bonds_at_the_saddle": "Hf–Cl 3.47 Å", "log10_prefactor": 13.3}, {"step": "Hf(Cp)* → Hf(cyclo[CCHCHCHCH])* + H*", "times": "10/3", "rev-vdW-DF2": [0.33, 0.95, 3.8, 5.4, 6.4], "r²SCAN+rVV10": [0.35, 1.0, 3.3, 4.9, 6.1], "optB88-vdW": [0.44, 1.0, 3.3, 4.9, 6.0], "RPBE": [0.77, 1.07, 2.6, 4.3, 5.5], "bonds_at_the_saddle": "C–H 1.63 Å", "log10_prefactor": 13.7}, {"step": "cyclo[CCHCHCHCH]* → CHCHCHCHC*", "times": "10", "rev-vdW-DF2": [0.33, 1.84, -5.3, -2.0, 0.4], "r²SCAN+rVV10": [0.29, 1.92, -6.0, -2.6, -0.2], "optB88-vdW": [0.33, 1.85, -5.3, -2.0, 0.3], "RPBE": [0.52, 1.93, -6.1, -2.7, -0.3], "bonds_at_the_saddle": "C–C 2.06 Å", "log10_prefactor": 14.2}, {"step": "CHCHCHCHC* → CHCHCHC* + CH*", "times": "10", "rev-vdW-DF2": [0.11, 1.11, 1.9, 3.9, 5.2], "r²SCAN+rVV10": [0.07, 1.13, 1.7, 3.7, 5.1], "optB88-vdW": [0.1, 1.11, 1.8, 3.8, 5.2], "RPBE": [0.13, 1.18, 1.1, 3.2, 4.7], "bonds_at_the_saddle": "C–C 2.24 Å", "log10_prefactor": 13.6}, {"step": "HfCl3* + Cl* → HfCl4*", "times": "10", "rev-vdW-DF2": [-0.08, 0.32, 8.3, 8.9, 9.3], "r²SCAN+rVV10": [-0.07, 0.35, 7.9, 8.5, 9.0], "optB88-vdW": [-0.05, 0.33, 8.2, 8.8, 9.2], "RPBE": [0.21, 0.66, 4.7, 5.9, 6.7], "bonds_at_the_saddle": "Hf–Cl 3.12 Å", "log10_prefactor": 11.6}, {"step": "HfCl4* → HfCl4(g)", "times": "10", "rev-vdW-DF2": [2.69, 2.69, -10.3, -5.5, -2.2], "r²SCAN+rVV10": [2.87, 2.87, -12.2, -7.1, -3.5], "optB88-vdW": [2.71, 2.71, -10.5, -5.6, -2.3], "RPBE": [1.09, 1.09, 6.8, 8.6, 9.8], "log10_prefactor": 18.2}, {"step": "CHCHCHC* → CHCHC* + CH*", "times": "10", "rev-vdW-DF2": [0.25, 1.31, -0.2, 2.1, 3.7], "r²SCAN+rVV10": [0.22, 1.42, -1.5, 1.1, 2.9], "optB88-vdW": [0.21, 1.28, 0.1, 2.4, 4.0], "RPBE": [0.33, 1.44, -1.6, 0.9, 2.8], "bonds_at_the_saddle": "C–C 2.10 Å", "log10_prefactor": 13.6}, {"step": "CHCHC* → CHC* + CH*", "times": "10", "rev-vdW-DF2": [0.7, 1.68, -3.4, -0.3, 1.8], "r²SCAN+rVV10": [0.64, 1.76, -4.2, -1.1, 1.2], "optB88-vdW": [0.69, 1.66, -3.2, -0.2, 1.9], "RPBE": [0.67, 1.62, -2.7, 0.2, 2.2], "bonds_at_the_saddle": "C–C 2.09 Å", "log10_prefactor": 14.4}, {"step": "CHC* → C2* + H*", "times": "10", "rev-vdW-DF2": [0.2, 1.01, 3.7, 5.4, 6.6], "r²SCAN+rVV10": [0.22, 1.11, 2.7, 4.5, 5.9], "optB88-vdW": [0.2, 1.0, 3.8, 5.5, 6.7], "RPBE": [0.35, 1.17, 2.1, 4.0, 5.4], "bonds_at_the_saddle": "C–H 1.87 Å", "log10_prefactor": 14.3}, {"step": "2 CH* → C2H2*", "times": "15", "rev-vdW-DF2": [-0.03, 1.25, -0.3, 2.0, 3.6], "r²SCAN+rVV10": [0.04, 1.36, -1.5, 1.1, 2.8], "optB88-vdW": [0.06, 1.3, -0.9, 1.5, 3.2], "RPBE": [0.01, 1.3, -0.9, 1.6, 3.3], "bonds_at_the_saddle": "C–C 2.31 Å", "log10_prefactor": 13.0}, {"step": "C2H2* → C2H2(g)", "times": "15", "rev-vdW-DF2": [2.41, 2.41, -8.0, -3.6, -0.6], "r²SCAN+rVV10": [2.57, 2.57, -9.7, -5.0, -1.7], "optB88-vdW": [2.29, 2.29, -6.7, -2.5, 0.4], "RPBE": [1.61, 1.61, 0.5, 3.4, 5.4], "log10_prefactor": 17.6}, {"step": "2 H* → H2*", "times": "35/3", "rev-vdW-DF2": [0.09, 0.67, 6.5, 7.7, 8.6], "r²SCAN+rVV10": [0.1, 0.71, 6.1, 7.4, 8.3], "optB88-vdW": [0.05, 0.66, 6.6, 7.8, 8.6], "RPBE": [-0.03, 0.62, 7.1, 8.2, 9.0], "bonds_at_the_saddle": "H–H 1.29 Å", "log10_prefactor": 13.6}, {"step": "H2* → H2(g)", "times": "35/3", "rev-vdW-DF2": [0.38, 0.38, 11.0, 11.6, 11.9], "r²SCAN+rVV10": [0.44, 0.44, 10.4, 11.1, 11.5], "optB88-vdW": [0.37, 0.37, 11.2, 11.7, 12.1], "RPBE": [0.18, 0.18, 13.0, 13.1, 13.1], "log10_prefactor": 14.9}]}, {"dose": "SiCl4", "sum": "SiCl4(g) → SiCl3* + Cl*", "steps": [{"step": "SiCl4(g) → SiCl4*", "rev-vdW-DF2": [-0.64, 0.0, 4.8, 4.8, 4.7], "r²SCAN+rVV10": [-0.68, 0.0, 4.8, 4.8, 4.7], "optB88-vdW": [-0.73, 0.0, 4.8, 4.8, 4.7], "RPBE": [0.19, 0.19, -0.7, -0.1, 0.4]}, {"step": "SiCl4* → SiCl3* + Cl*", "rev-vdW-DF2": [-2.24, 0.23, 10.1, 10.5, 10.8], "r²SCAN+rVV10": [-2.12, 0.33, 9.1, 9.7, 10.1], "optB88-vdW": [-2.25, 0.26, 9.8, 10.3, 10.6], "RPBE": [-1.84, 0.45, 7.8, 8.6, 9.1], "bonds_at_the_saddle": "Si–Cl 2.08 Å", "log10_prefactor": 12.5}]}, {"dose": "H2", "sum": "10/3 Hf(cyclo[CCHCHCHCH])* + SiCl3* + 35/3 H2(g) + 10 C2* + Cl* → Hf2Si(s) + 4/3 HfCpCl3(g) + 15 C2H2(g)", "steps": [{"step": "SiCl3* → SiCl2* + Cl*", "rev-vdW-DF2": [-0.35, 0.08, 12.0, 12.1, 12.2], "r²SCAN+rVV10": [-0.3, 0.12, 11.6, 11.8, 12.0], "optB88-vdW": [-0.35, 0.07, 12.1, 12.2, 12.3], "RPBE": [-0.27, 0.07, 12.1, 12.3, 12.3], "bonds_at_the_saddle": "Si–Cl 2.87 Å", "log10_prefactor": 12.8}, {"step": "SiCl2* → SiCl* + Cl*", "rev-vdW-DF2": [-0.29, 0.1, 11.8, 12.0, 12.1], "r²SCAN+rVV10": [-0.3, 0.17, 11.0, 11.3, 11.5], "optB88-vdW": [-0.36, 0.06, 12.1, 12.3, 12.4], "RPBE": [-0.42, 0.11, 11.7, 11.9, 12.0], "bonds_at_the_saddle": "Si–Cl 2.88 Å", "log10_prefactor": 12.8}, {"step": "H2(g) → H2*", "times": "35/3", "rev-vdW-DF2": [-0.38, 0.0, 5.8, 5.7, 5.7], "r²SCAN+rVV10": [-0.44, 0.0, 5.8, 5.7, 5.7], "optB88-vdW": [-0.37, 0.0, 5.8, 5.7, 5.7], "RPBE": [-0.18, 0.0, 5.5, 5.4, 5.4]}, {"step": "SiCl* → Cl* + Si*", "rev-vdW-DF2": [-0.46, 0.15, 11.3, 11.6, 11.8], "r²SCAN+rVV10": [-0.58, 0.17, 11.1, 11.4, 11.6], "optB88-vdW": [-0.44, 0.18, 11.0, 11.3, 11.5], "RPBE": [-0.55, 0.18, 10.9, 11.3, 11.5], "bonds_at_the_saddle": "Si–Cl 2.59 Å", "log10_prefactor": 12.9}, {"step": "H2* → 2 H*", "times": "35/3", "rev-vdW-DF2": [-0.09, 0.58, 7.4, 8.3, 8.9], "r²SCAN+rVV10": [-0.1, 0.61, 7.2, 8.1, 8.7], "optB88-vdW": [-0.05, 0.62, 7.1, 8.0, 8.7], "RPBE": [0.03, 0.65, 6.7, 7.7, 8.4], "bonds_at_the_saddle": "H–H 1.29 Å", "log10_prefactor": 13.4}, {"step": "Hf(cyclo[CCHCHCHCH])* + H* → Hf(Cp)*", "times": "10/3", "rev-vdW-DF2": [-0.33, 0.62, 6.4, 7.6, 8.4], "r²SCAN+rVV10": [-0.35, 0.65, 6.1, 7.4, 8.2], "optB88-vdW": [-0.44, 0.56, 7.1, 8.1, 8.9], "RPBE": [-0.77, 0.29, 9.9, 10.5, 10.9], "bonds_at_the_saddle": "C–H 1.63 Å", "log10_prefactor": 13.1}, {"step": "Hf(Cp)* → Hf* + (Cp)*", "times": "2", "rev-vdW-DF2": [1.49, 2.06, -8.5, -4.7, -2.0], "r²SCAN+rVV10": [1.83, 2.36, -11.7, -7.4, -4.3], "optB88-vdW": [1.45, 1.99, -7.7, -4.1, -1.5], "RPBE": [1.68, 2.19, -9.9, -5.8, -3.0], "bonds_at_the_saddle": "Hf–C 3.37 Å", "log10_prefactor": 13.4}, {"step": "Hf(Cp)* + Cl* → HfCpCl*", "times": "4/3", "rev-vdW-DF2": [-0.94, 0.31, 9.3, 9.9, 10.4], "r²SCAN+rVV10": [-1.08, 0.31, 9.3, 9.9, 10.3], "optB88-vdW": [-0.91, 0.31, 9.3, 9.9, 10.3], "RPBE": [-0.8, 0.31, 9.3, 9.9, 10.4], "bonds_at_the_saddle": "Hf–Cl 3.47 Å", "log10_prefactor": 12.6}, {"step": "HfCpCl* + Cl* → HfCpCl2*", "times": "4/3", "rev-vdW-DF2": [-0.42, 0.19, 10.2, 10.6, 10.8], "r²SCAN+rVV10": [-0.49, 0.22, 9.9, 10.3, 10.6], "optB88-vdW": [-0.45, 0.21, 10.0, 10.4, 10.6], "RPBE": [-0.38, 0.38, 8.2, 8.9, 9.4], "bonds_at_the_saddle": "Hf–Cl 3.57 Å", "log10_prefactor": 12.2}, {"step": "HfCpCl2* + Cl* → HfCpCl3*", "times": "4/3", "rev-vdW-DF2": [0.31, 0.69, 4.5, 5.8, 6.6], "r²SCAN+rVV10": [0.36, 0.8, 3.3, 4.7, 5.8], "optB88-vdW": [0.34, 0.75, 3.9, 5.2, 6.2], "RPBE": [0.62, 1.15, -0.4, 1.7, 3.2], "bonds_at_the_saddle": "Hf–Cl 3.20 Å", "log10_prefactor": 11.8}, {"step": "HfCpCl3* → HfCpCl3(g)", "times": "4/3", "rev-vdW-DF2": [2.38, 2.38, -5.5, -1.2, 1.7], "r²SCAN+rVV10": [2.48, 2.48, -6.5, -2.1, 0.9], "optB88-vdW": [2.4, 2.4, -5.7, -1.4, 1.5], "RPBE": [0.47, 0.47, 13.0, 13.1, 13.1], "log10_prefactor": 19.7}, {"step": "(Cp)* → cyclo[CCHCHCHCH]* + H*", "times": "2", "rev-vdW-DF2": [0.02, 1.38, -0.3, 1.9, 3.5], "r²SCAN+rVV10": [-0.01, 1.49, -1.5, 0.9, 2.7], "optB88-vdW": [0.13, 1.5, -1.7, 0.8, 2.6], "RPBE": [0.35, 1.67, -3.5, -0.7, 1.3], "bonds_at_the_saddle": "C–H 1.59 Å", "log10_prefactor": 14.0}, {"step": "cyclo[CCHCHCHCH]* → CHCHCHCHC*", "times": "2", "values": "as above"}, {"step": "CHCHCHCHC* → CHCHCHC* + CH*", "times": "2", "values": "as above"}, {"step": "CHCHCHC* → CHCHC* + CH*", "times": "2", "values": "as above"}, {"step": "CHCHC* → CHC* + CH*", "times": "2", "values": "as above"}, {"step": "C2* + H* → CHC*", "times": "10", "rev-vdW-DF2": [-0.2, 0.82, 4.8, 6.3, 7.4], "r²SCAN+rVV10": [-0.22, 0.89, 4.1, 5.7, 6.9], "optB88-vdW": [-0.2, 0.8, 5.0, 6.5, 7.5], "RPBE": [-0.35, 0.82, 4.8, 6.3, 7.4], "bonds_at_the_saddle": "C–H 1.87 Å", "log10_prefactor": 13.5}, {"step": "CHC* + H* → C2H2*", "times": "12", "rev-vdW-DF2": [-0.55, 0.74, 6.0, 7.4, 8.4], "r²SCAN+rVV10": [-0.55, 0.89, 4.4, 6.0, 7.2], "optB88-vdW": [-0.54, 0.67, 6.7, 7.9, 8.8], "RPBE": [-0.58, 0.76, 5.8, 7.2, 8.2], "bonds_at_the_saddle": "C–H 2.06 Å", "log10_prefactor": 13.9}, {"step": "2 CH* → C2H2*", "times": "3", "values": "as above"}, {"step": "C2H2* → C2H2(g)", "times": "15", "values": "as above"}, {"step": "Hf* → Hf(s)", "times": "2", "reaction_energy_eV": {"rev-vdW-DF2": -1.46, "r²SCAN+rVV10": -1.71, "optB88-vdW": -1.49, "RPBE": -1.51}}, {"step": "1/2 Hf(s) + Si* → 1/2 HfSi2(s)", "reaction_energy_eV": {"rev-vdW-DF2": -0.97, "r²SCAN+rVV10": -1.07, "optB88-vdW": -0.96, "RPBE": -0.96}}, {"step": "2/3 HfSi2(s) → 1/3 Hf2Si(s) + Si*", "times": "3/4", "reaction_energy_eV": {"rev-vdW-DF2": 0.53, "r²SCAN+rVV10": 0.55, "optB88-vdW": 0.52, "RPBE": 0.5}}, {"step": "3/2 Hf(s) + Si* → 1/2 Hf3Si2(s)", "reaction_energy_eV": {"rev-vdW-DF2": -2.11, "r²SCAN+rVV10": -2.35, "optB88-vdW": -2.06, "RPBE": -2.1}}, {"step": "2 Hf3Si2(s) → 3 Hf2Si(s) + Si*", "times": "1/4", "reaction_energy_eV": {"rev-vdW-DF2": 1.47, "r²SCAN+rVV10": 1.55, "optB88-vdW": 1.46, "RPBE": 1.4}}]}]}, "competing_reactions": {"fastest_steps_of_each_reactant_and_ligand": {"HfCpCl3*": [{"step": "HfCpCl3* → HfCpCl2* + Cl*", "values": "as above"}, {"step": "HfCpCl3* → HfCl3* + (Cp)*", "note": "Its top is the highest of several saddles.", "rev-vdW-DF2": [-0.05, 0.75, 6.0, 7.3, 8.2], "r²SCAN+rVV10": [-0.01, 0.83, 5.1, 6.6, 7.6], "optB88-vdW": [-0.06, 0.71, 6.4, 7.6, 8.5], "RPBE": [-0.31, 0.82, 5.2, 6.6, 7.6], "bonds_at_the_saddle": "Hf–C 3.24 Å", "log10_prefactor": 13.8}, {"step": "HfCpCl3* → Hf(cyclo[CCHCHCHCH])Cl3* + H*", "values": "as above"}, {"step": "HfCpCl3* → HfCpCl3(g)", "values": "as above"}], "SiCl4*": [{"step": "SiCl4* → SiCl4(g)", "rev-vdW-DF2": [0.64, 0.64, 9.6, 10.6, 11.3], "r²SCAN+rVV10": [0.68, 0.68, 9.2, 10.3, 11.0], "optB88-vdW": [0.73, 0.73, 8.7, 9.8, 10.6], "RPBE": [-0.19, 0.0, 13.0, 13.1, 13.1], "log10_prefactor": 16.2}, {"step": "SiCl4* → SiCl3* + Cl*", "values": "as above"}], "H2*": [{"step": "H2* → H2(g)", "values": "as above"}, {"step": "H2* → 2 H*", "values": "as above"}, {"step": "H2* + Cl* → Cl* + 2 H*", "note": "No minimum was found for HCl*, whose pieces stand for it.", "rev-vdW-DF2": [-0.09, 1.49, -2.6, 0.1, 1.9], "r²SCAN+rVV10": [-0.1, 1.54, -3.1, -0.3, 1.6], "optB88-vdW": [-0.05, 1.58, -3.6, -0.7, 1.3], "RPBE": [0.03, 1.55, -3.2, -0.5, 1.5], "bonds_at_the_saddle": "H–H 1.56 Å, H–Cl 1.34 Å", "log10_prefactor": 13.2}], "(Cp)*": [{"step": "(Cp)* → cyclo[CCHCHCHCH]* + H*", "values": "as above"}]}, "the_precursor_alone": {"about": "One dose and purge of the precursor on the clean face at 400 °C, in rev-vdW-DF2's simulation.", "gases_given_off_less_taken_up_per_nm2": {"HfCpCl3(g)": -3.5, "HfCl4(g)": 2.7, "H2(g)": 2.3, "C2H2(g)": 0.12}, "left_on_each_nm2": {"CHCHCHC*": 1.5, "Hf(cyclo[CCHCHCHCH])*": 0.89, "cyclo[CCHCHCHCH]*": 0.82, "CHCHC*": 0.75, "C2*": 0.28, "Si*": 0.06}, "one_of_its_routes": "HfCpCl3(g) → 3/4 HfCl4(g) + 1/4 Hf(cyclo[CCHCHCHCH])* + 3/4 cyclo[CCHCHCHCH]* + 1/2 H2(g)", "steps": [{"step": "HfCpCl3(g) → HfCpCl3*", "values": "as above"}, {"step": "HfCpCl3* → HfCpCl2* + Cl*", "times": "1/4", "values": "as above"}, {"step": "HfCpCl3* → Hf(cyclo[CCHCHCHCH])Cl3* + H*", "times": "3/4", "values": "as above"}, {"step": "Hf(cyclo[CCHCHCHCH])Cl3* → HfCl3* + cyclo[CCHCHCHCH]*", "times": "3/4", "values": "as above"}, {"step": "HfCpCl2* → HfCpCl* + Cl*", "times": "1/4", "values": "as above"}, {"step": "HfCpCl* → Hf(Cp)* + Cl*", "times": "1/4", "values": "as above"}, {"step": "Hf(Cp)* → Hf(cyclo[CCHCHCHCH])* + H*", "times": "1/4", "values": "as above"}, {"step": "HfCl3* + Cl* → HfCl4*", "times": "3/4", "values": "as above"}, {"step": "HfCl4* → HfCl4(g)", "times": "3/4", "values": "as above"}, {"step": "2 H* → H2*", "times": "1/2", "values": "as above"}, {"step": "H2* → H2(g)", "times": "1/2", "values": "as above"}]}, "by_thermodynamics": {"about": "Each reactant's most favourable overall reaction by itself or with the film, whatever its rate, among the calculated solids and this network's gases, by rev-vdW-DF2's free energy at 300 °C.", "HfCpCl3": {"reaction": "19/2 HfSi(s) + HfCpCl3(g) → 19/4 HfSi2(s) + 5 HfC(s) + 3/4 HfCl4(g) + 5/2 H2(g)", "electronic energy, and free energy at 200, 300 and 400 °C with each gas at 1 bar, in eV": {"rev-vdW-DF2": [-2.55, -4.45, -4.69, -4.94], "r²SCAN+rVV10": [-2.23, -4.13, -4.37, -4.62], "optB88-vdW": [-2.9, -4.8, -5.04, -5.3], "RPBE": [-0.6, -2.5, -2.74, -3.0]}, "agreement": "The functionals agree on the sign at 300 °C, where they differ by up to 2.30 eV, or 55% of its mean size."}, "SiCl4": {"reaction": "3 HfSi(s) + SiCl4(g) → 2 HfSi2(s) + HfCl4(g)", "electronic energy, and free energy at 200, 300 and 400 °C with each gas at 1 bar, in eV": {"rev-vdW-DF2": [-1.18, -1.35, -1.38, -1.42], "r²SCAN+rVV10": [-0.95, -1.13, -1.16, -1.19], "optB88-vdW": [-1.26, -1.44, -1.47, -1.5], "RPBE": [-1.27, -1.44, -1.47, -1.51]}, "agreement": "The functionals agree on the sign at 300 °C, where they differ by up to 0.31 eV, or 23% of its mean size."}, "H2": "none"}, "decomposition_in_the_gas": {"method": "Single points in Gaussian bases in our DFT code, on PBE0-D3(BJ) structures, for the single steps that a search with the learned potential OrbMol-v2 found likeliest. Saddles have transition-state theory's rates, and bonds that break without one a ceiling, from rejoining at every collision. The rates are for 10 Pa of the vapour in 100 Pa of N2, and are forward ones alone, so less is lost where the products rejoin. Surfaces, chains and routes of several steps aren't counted, and can be far faster. Against 5 measured rates of silanes' and aluminium alkyls' eliminations at high pressure, the rates were off by a mean factor of 18.1 in ωB97M-V, 19.8 in PBE0-D3(BJ) and 86.0 in r²SCAN-D4. As free-energy barriers, in ωB97M-V, 8 differences between them of over 0.2 eV (0.68 on average) were 29% off, and 100% had the right sign. So ωB97M-V missed our pass mark (tenfold, with differences under 50% off and 85% right in sign). No transition metal's rate was checked, nor the slowing at low pressure. These rates aren't in the simulation.", "HfCpCl3": {"fastest_at_400_°C": "HfCpCl3 → HfCl3 + Cp", "log10 of a ceiling on the calculated channels' forward rate per second at 200, 300 and 400 °C": {"ωB97M-V": [-28.7, -20.4, -14.6], "PBE0-D3(BJ)": [-27.5, -19.4, -13.7], "r²SCAN-D4": [-26.0, -18.2, -12.7], "ωB97M(2)": [-30.4, -21.8, -15.7], "CCSD(T)": [-29.0, -20.6, -14.7]}}, "SiCl4": {"fastest_at_400_°C": "SiCl4 → SiCl3 + Cl", "log10 of a ceiling on the calculated channels' forward rate per second at 200, 300 and 400 °C": {"ωB97M-V": [-33.7, -25.2, -19.3], "PBE0-D3(BJ)": [-31.8, -23.6, -18.0], "r²SCAN-D4": [-31.6, -23.5, -17.9], "ωB97M(2)": [-33.3, -24.9, -19.1], "CCSD(T)": [-32.7, -24.4, -18.6]}}, "H2": {"fastest_at_400_°C": "H2 → 2 H", "log10 of a ceiling on the calculated channels' forward rate per second at 200, 300 and 400 °C": {"ωB97M-V": [-39.8, -31.6, -25.8], "PBE0-D3(BJ)": [-38.0, -30.1, -24.5], "r²SCAN-D4": [-39.4, -31.3, -25.6], "ωB97M(2)": [-39.8, -31.6, -25.8], "CCSD(T)": [-40.2, -31.9, -26.1]}}}}, "simulated_growth": {"about": "Simulated every 25 °C. Growth is the metal's atoms a nm² in the last cycle, and counts from 0.15. It's unlimited, as in chemical vapour deposition, if it's over 30 or if a dose of the precursor by itself still deposits over a quarter as much after 200 to 1,900 s of it, on the shared steps, which lack any traps or routes that this cycle's add. That deposit may then still be changing, by tenfold or more. What one reactant deposits otherwise is named at about that share, and etching is a net loss of the metal. Such rates assume an endless supply of gas. Self-limited growth needn't be saturated, since the cycle may clear the residues that stop a reactant by itself. A window is where growth is self-limited, the metal's share of the deposit is within 9 at.% of the film's, the precursor doesn't go on depositing with its residues, and no foreign solid is named. One is named only if it's favoured at the end of every dose (in unlimited growth, of the precursor's), among the elements and the incomplete set of compounds, nearly all binary, that were calculated. The face also has to hold over one atom a nm² of each of its foreign elements, even if only in whole ligands, so a solid may be favoured within a window too. Of several, the one that gains most for each of its atoms is named, though another may be more stable. Where the cycles swing, and no solid passes that test in all of them, one that passes it in over half of them is named. All four functionals put every checked deposition from a halide, a carbonyl or RuO4 too far uphill, by about half of its enthalpy's mean size, so a lack of growth, or etching, may be false even where they agree.", "doubt": "At 575 °C in r²SCAN+rVV10 the deposit's ratio of Si to Hf is over an eighth off 1, so some or all of it is another silicide or the metal, though it counts as HfSi. The precursor's carbon has no sink in the model's main runs, so any that stays shuts the face, and limits the growth by assumption. A lack of deposition by the precursor alone, or a window's upper end, is therefore no sign that it's stable. In the other limit, if its carbon can also become graphite with no barrier, which may be too easy, the precursor alone first goes on depositing at 575 °C in rev-vdW-DF2. Only bare C atoms and chains become graphite, so any other fragments can jam the face, and delay that by over 100 K. ", "rev-vdW-DF2": {"outcomes": {"50 °C": "no growth of HfSi", "75 to 100 °C": "no growth of HfSi, with solid HfC favoured", "125 to 175 °C": "no growth of HfSi, with solid C favoured", "200 °C": "no growth of HfSi, with solid HfC favoured", "225 to 375 °C": "no growth of HfSi, with solid SiC favoured", "400 °C": "no growth of HfSi, with solid HfC favoured", "425 to 450 °C": "no growth of HfSi", "475 to 500 °C": "no growth of HfSi; a dose converts or removes nearly all of the main solid within reach, so the amounts may depend on that assumed depth", "525 to 550 °C": "no growth of HfSi", "575 to 600 °C": "self-limited growth, off the film's composition", "625 to 650 °C": "etching"}, "°C": [100, 150, 200, 250, 300, 350, 400], "Hf in a cycle": [0, 0, 0, 0, 0, 0, 0], "Si in a cycle": [0, 0, 0.067, 0, 0, 0.0065, 0], "Hf from the precursor alone, with no sink for its carbon": [0, 0, 0, 0, 0, 0, 0], "Hf from the precursor alone, if its residues can form solids, and its carbon graphite, with no barrier": [0, 0, 0, 0, 0, 0, 0], "still_changing_in_the_last_cycle": "75 and 200 to 225 °C", "C left in broken ligands by its first dose": [4.7, 5.9, 7.2, 7.6, 9.2, 14, 18], "at_400_°C_where_the_cycles_give_no_growth": {"left_on_each_nm2": {"Si*": 8.2, "C2*": 0.87, "Cl*": 0.58}, "most_limiting_step": "Hf(Cp)* → Hf* + (Cp)*, in the dose and purge of HfCpCl3. Its barrier on the bare face is 2.06 eV. Made ten times faster both ways, it raises the growth a few cycles later from 1.4e-05 to 0.00011, the most of 13 tried that pile up no residue. Over the last 20 of 200 more cycles the mean growth is 0.00011 with that haste, and 1.4e-05 without. It makes a bare adatom, which real growth may not need."}}, "r²SCAN+rVV10": {"outcomes": {"50 to 75 °C": "no growth of HfSi", "100 to 150 °C": "no growth of HfSi, with solid HfC favoured", "175 °C": "no growth of HfSi, with solid C favoured", "200 to 225 °C": "no growth of HfSi, with solid HfC favoured", "250 to 475 °C": "no growth of HfSi, with solid SiC favoured", "500 to 550 °C": "no growth of HfSi", "575 °C": "self-limited growth", "600 to 650 °C": "self-limited growth, off the film's composition"}, "°C": [100, 150, 200, 250, 300, 350, 400], "Hf in a cycle": [0, 0, 0, 0, 0, 0.006, 0.083], "Si in a cycle": [0, 0, 0, 0.032, 0.024, 0.012, 0.16], "Hf from the precursor alone, with no sink for its carbon": [0, 0, 0, 0, 0, 0, 0], "Hf from the precursor alone, if its residues can form solids, and its carbon graphite, with no barrier": [0, 0, 0, 0, 0, 0, 0], "still_changing_in_the_last_cycle": "250 to 300 °C", "where_the_layer_swings_from_cycle_to_cycle_so_that_the_last_ones'_mean_is_given": "475 and 650 °C", "C left in broken ligands by its first dose": [4.6, 4.8, 6.2, 7.2, 7.4, 8.2, 12], "at_400_°C_where_the_cycles_give_no_growth": {"left_on_each_nm2": {"Si*": 15, "Hf(cyclo[CCHCHCHCH])*": 0.87, "HfCpCl*": 0.19, "C2*": 0.094}}}, "optB88-vdW": {"outcomes": {"50 °C": "no growth of HfSi, with solid HfCl3 favoured", "75 to 125 °C": "no growth of HfSi, with solid HfC favoured", "150 to 225 °C": "no growth of HfSi, with solid C favoured", "250 °C": "no growth of HfSi, with solid HfC favoured", "275 to 350 °C": "no growth of HfSi, with solid SiC favoured", "375 to 400 °C": "no growth of HfSi, with solid HfC favoured", "425 °C": "no growth of HfSi", "450 to 525 °C": "no growth of HfSi; a dose converts or removes nearly all of the main solid within reach, so the amounts may depend on that assumed depth", "550 °C": "no growth of HfSi", "575 °C": "self-limited growth, off the film's composition", "600 °C": "no growth of HfSi", "625 °C": "etching", "650 °C": "etching; a dose converts or removes nearly all of the main solid within reach, so the amounts may depend on that assumed depth"}, "°C": [100, 150, 200, 250, 300, 350, 400], "Hf in a cycle": [0, 0, 0, 0, 0, 0.043, 0], "Si in a cycle": [0, 0, 0.017, 0.049, 0, 0.086, 0], "Hf from the precursor alone, with no sink for its carbon": [0, 0, 0, 0, 0, 0, 0], "Hf from the precursor alone, if its residues can form solids, and its carbon graphite, with no barrier": [0, 0, 0, 0, 0, 0, 0], "still_changing_in_the_last_cycle": "200 to 250 °C", "C left in broken ligands by its first dose": [4.6, 5.3, 7.1, 7.3, 7.7, 9.8, 16], "at_400_°C_where_the_cycles_give_no_growth": {"left_on_each_nm2": {"Si*": 3.2, "C2*": 1.3, "Cl*": 1.1, "C*": 0.065}, "most_limiting_step": "Hf(Cp)* → Hf* + (Cp)*, in the dose and purge of HfCpCl3. Its barrier on the bare face is 1.99 eV. Made ten times faster both ways, it raises the growth a few cycles later from 0.00021 to 0.0021, the most of 11 tried that pile up no residue. Over the last 20 of 200 more cycles the mean growth is 0.0021 with that haste, and 0.00021 without. It makes a bare adatom, which real growth may not need."}}, "RPBE": {"outcomes": {"50 to 650 °C": "no growth of HfSi"}, "°C": [100, 150, 200, 250, 300, 350, 400], "Hf in a cycle": [0, 0, 0, 0, 0, 0, 0], "Si in a cycle": [0, 0, 0, 0, 0, 0, 0], "Hf from the precursor alone, with no sink for its carbon": [0, 0, 0, 0, 0, 0, 0], "Hf from the precursor alone, if its residues can form solids, and its carbon graphite, with no barrier": [0, 0, 0, 0, 0, 0, 0], "C left in broken ligands by its first dose": [0, 0, 0, 0, 0.0069, 0.025, 0.041], "at_400_°C_where_the_cycles_give_no_growth": {"left_on_each_nm2": {"Si*": 2.5}, "most_limiting_step": "HfCl* → Hf* + Cl*, in the dose and purge of HfCpCl3. Its barrier on the bare face is 1.25 eV. Made ten times faster both ways, it raises the growth a few cycles later from 5.5e-05 to 0.00034, the most of 39 tried that pile up no residue. Over the last 20 of 200 more cycles the mean growth is 0.00036 with that haste, and 5.8e-05 without. It makes a bare adatom, which real growth may not need."}}, "rev-vdW-DF2, if every adsorbate crowds every other": {"50 to 75 °C": "no growth of HfSi", "100 to 125 °C": "no growth of HfSi, with solid HfC favoured", "150 to 400 °C": "no growth of HfSi, with solid C favoured", "425 to 450 °C": "no growth of HfSi, with solid HfC favoured", "475 °C": "self-limited growth, with solid HfC favoured", "500 to 575 °C": "self-limited growth, off the film's composition, with solid HfC favoured", "600 to 650 °C": "self-limited growth, off the film's composition"}, "rev-vdW-DF2, if a metal atom can join or leave the film with one halogen, as at a kink": {"50 °C": "no growth of HfSi", "75 to 100 °C": "no growth of HfSi, with solid HfC favoured", "125 to 175 °C": "no growth of HfSi, with solid C favoured", "200 °C": "no growth of HfSi, with solid HfC favoured", "225 to 375 °C": "no growth of HfSi, with solid SiC favoured", "400 °C": "no growth of HfSi, with solid HfC favoured", "425 to 450 °C": "etching", "475 to 650 °C": "etching; a dose converts or removes nearly all of the main solid within reach, so the amounts may depend on that assumed depth"}}, "one_simulated_cycle": {"about": "Cycle 12 of rev-vdW-DF2's simulation at 575 °C, on each nm². Only the largest amounts are given.", "doses": [{"dose": "HfCpCl3", "gases_given_off_less_taken_up": {"H2(g)": 5.7, "HfCpCl3(g)": -3.3, "HfCl4(g)": 2.5, "C2H2(g)": 1.1}, "left_after_its_purge": {"C2*": 5.4, "Hf(cyclo[CCHCHCHCH])*": 0.79, "Hf*": 0.11, "C*": 0.068}, "change_in_solids": {"Hf2Si(s)": 0.026}}, {"dose": "SiCl4", "gases_given_off_less_taken_up": {"SiCl4(g)": -0.83, "SiCl2(g)": 0.65, "HCl(g)": 0.24, "HfCl4(g)": 0.2, "Cl2(g)": 0.044, "Cl(g)": 0.043, "HfCpCl3(g)": 0.032}, "left_after_its_purge": {"C2*": 5.5, "Hf(cyclo[CCHCHCHCH])*": 0.69, "Cl*": 0.54, "SiCl3*": 0.07}, "change_in_solids": {"Hf2Si(s)": -0.39, "Hf3Si2(s)": 0.17, "Hf5Si3(s)": 0.026}}, {"dose": "H2", "gases_given_off_less_taken_up": {"H2(g)": -8.2, "C2H2(g)": 5.1, "CH4(g)": 1.1, "C2H4(g)": 0.87, "HfCpCl3(g)": 0.24, "CH3(g)": 0.017, "HCl(g)": 0.016}, "left_after_its_purge": {"C2*": 0.13, "Hf*": 0.089}, "change_in_solids": {"Hf2Si(s)": 0.54, "Hf3Si2(s)": -0.16, "Hf5Si3(s)": -0.023}}]}, "simulated_window_up_to_400_°C": {"rev-vdW-DF2": "none", "r²SCAN+rVV10": "none", "optB88-vdW": "none", "RPBE": "none", "agreement": "No functional has one.", "rev-vdW-DF2, if every adsorbate crowds every other": "none", "rev-vdW-DF2, if the steps whose tops weren't found have no barrier": "none", "rev-vdW-DF2, if a metal atom can join or leave the film with one halogen, as at a kink": "none"}}